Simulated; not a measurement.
{"formula": "LaPtIn3", "space_group": "I4mm", "property": "plasma frequency and Fermi velocity", "method": {"name": "r²SCAN", "program": "The DFT code and BoltzTraP2 26.3.1", "known_error": "In our tests on 28 metals, its plasma frequencies missed the measured ones by 13% in the median and were mostly too high, most of all in the magnets Fe and FeSn, at 1.7 and 2.6 times the measured."}, "notes": ["BoltzTraP2 interpolated the bands from 153 irreducible k-points. The sums over the Fermi surface are at 300 K, without spin–orbit coupling. The plasma frequency is Drude's, unscreened. All electrons are taken to have one mean free path λ, which isn't calculated. Correlations that make electrons heavier are left out."], "values": {"plasma_frequency_eV": 4.76, "rms_fermi_velocity_1e5_m_per_s": 6.88, "resistivity_times_mean_free_path_1e-16_ohm_m2": 15.4, "lowest_plasma_frequency_eV": 4.3, "highest_plasma_frequency_eV": 4.97, "resistivity_times_mean_free_path_along_best_axis_1e-16_ohm_m2": 14.2, "resistivity_times_mean_free_path_along_worst_axis_1e-16_ohm_m2": 18.7}, "structure": {"cell": {"a": 4.547, "c": 12.023}, "sites": [["La", "2a", 0, 0, 0], ["Pt", "2a", 0, 0, 0.3895], ["In", "2a", 0, 0, 0.606], ["In", "4b", 0, 0.5, 0.2656]], "relaxed_in": "r²SCAN", "starting_structure": "a calculated one from the Open Quantum Materials Database"}, "ground_state": {"method": "r²SCAN", "program": "dft", "energy_above_hull_meV_per_atom": 34, "magnetic_order": "none"}, "notes_on_the_results": {"notes": ["The plasma frequency is 4.97 eV in the ab plane and 4.30 along c, with a root mean square of 4.76. On their own k-mesh, these sums have 0.46 states per eV and atom at the Fermi level.", "The resistivity times λ is 14.2 × 10⁻¹⁶ Ω m² in the ab plane and 18.7 along c, with a harmonic mean of 15.4.", "The remaining notes are on the crystal's structure and ground state.", "Another structure of this formula, one built by analogy with a form of SmPtIn₃, in space group Pm-3n, lies 24 meV per atom below the crystal."]}, "run_times": {"this_property": ["r²SCAN single point with band energies, 3 runs (5 atoms, 400 k-points): from 22 s (bands at 153 k-points) to 77 s (bands at 320 k-points) on 4 vCPUs (Intel Xeon), summing to 2.2 min.", "BoltzTraP2, band interpolation and Boltzmann transport, 2 runs (5 atoms, 3 bands): 7 s (65 irreducible k-points) and 9 s (153 irreducible k-points) on 4 vCPUs (AMD EPYC).", "Together these used 9.8 vCPU-minutes."]}}